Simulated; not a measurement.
{"formula": "CaRuBN", "space_group": "P4/nmm", "property": "magnetic ground state among collinear orders", "method": {"name": "r²SCAN", "program": "dft", "known_error": "On metals with no moment on V to Ni or in an f shell in our tests, it told rightly whether a magnet has a net moment or is an antiferromagnet in 4 of 7, gave moments to 7 of 18 that have no magnetic order, and made weak magnets' moments several times too large. Its competing phases and elements may have used any of our builds. Put on one zero, their energies agreed within 0.13 meV per atom in nine of ten, but about one magnetic run in fifty ended in another state."}, "notes": ["The moments are spins alone, and a site's is that within a sphere whose radius is about 0.4 of its atom's shortest bond.", "r²SCAN can give a metal moments that are too large, or that the real one lacks, and can choose the wrong order."], "caution": "Some of these results are doubtful; see the notes after them.", "values": {"magnetic_order": "ferromagnetic", "kind_of_order_is_decided_in_this_method": false, "net_moment_μB_per_formula_unit": 0.57, "magnetisation_T": 0.13, "site_moments_μB": {"Ru": 0.51}, "spin_polarisation_at_fermi_level_percent": -1, "list_of_orders": [{"order": "spins opposed in all of the Ru–Ru pairs at 8.03 Å", "energy_meV_per_magnetic_atom": -0.3}, {"order": "spins opposed in half of the Ru–Ru pairs at 8.03 Å", "energy_meV_per_magnetic_atom": 0.0}, {"order": "parallel spins", "energy_meV_per_magnetic_atom": 0}, {"order": "no moments", "energy_meV_per_magnetic_atom": 11.3}]}, "structure": {"origin_choice": 2, "cell": {"a": 3.59, "c": 8.04}, "sites": [["Ca", "2c", 0.25, 0.25, 0.3483], ["Ru", "2a", 0.75, 0.25, 0], ["B", "2c", 0.25, 0.25, 0.819], ["N", "2c", 0.25, 0.25, 0.6483]], "relaxed_in": "r²SCAN", "starting_structure": "a calculated one from the Alexandria database"}, "ground_state": {"method": "r²SCAN", "program": "dft", "energy_above_hull_meV_per_atom": 102}, "notes_on_the_results": {"notes": ["By their coarse meshes of k-points, the list's energies can be several meV off.", "The polarisation is averaged over about 0.1 eV, and is negative since it favours the minority spin.", "The magnetic order is undecided, since the lowest states are too close to rank with confidence. One of them has opposed spins and no net moment, and the values are for another.", "This is the lowest state found from 13 collinear starts. The list's distances and energies, per Ru, are from rougher runs with fewer k-points, on the structure relaxed from parallel spins. With the two compared states relaxed and with the full k-points, the best other state lies within 0.1 meV per Ru of it.", "The ground state leaves out spin–orbit coupling, which is strong on Ru, and can change or remove the moments, and with them the order and any gap."]}}